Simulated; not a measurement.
{"film": "Mo2N", "face": "β-Mo₂N(001)", "precursor": "MoI4", "co_reactants": ["(CH3)3CNH2"], "about": "A calculated cycle of thermal atomic layer deposition (ALD), in growth on one face of the film itself, so it says nothing of nucleation on another material. Its values are calculated, and use a measurement only where they say so. The precursor and the process may never have been tried, and volatility wasn't calculated. * marks an adsorbed species, (g) a gas and (s) a solid. Formulas show which atoms are joined, and no multiple bonds.", "caveat": "In rev-vdW-DF2's tests of this slab with Cl, CO and an adatom, a finer k-mesh than the energies' moved an energy of adsorption by up to 0.03 eV (1.3%), a wider cell (where the site was the same) by 0.01 eV (0.4%), and more held layers by 0.01 eV (0.6%), where the percentages are of those energies' mean size. In rev-vdW-DF2 3.5% of the bulk crystal's phonon modes are imaginary, down to 125i cm⁻¹, so it may distort, though this slab didn't. By that functional's static energies this ending would take up more N wherever the film is stable, so a lone fragment here binds to a face that would probably be partly covered. Vibrations are taken on a rigid slab, so by the reduced mass the stretch of a bond to one of its N, other than H's, can be a quarter or more too low. The film is taken to be this form of the crystal, though it may grow in another, or be amorphous.", "series": ["Thermal ALD on β-Mo₂N(001) with (CH3)3CNH2, in which the metal's precursor changes", "Thermal ALD on β-Mo₂N(001) from MoI4, in which the co-reactant changes", "Thermal ALD from MoI4 and (CH3)3CNH2, in which the film or its face changes"], "conditions": "MoI4 at 10 Pa for 2 s, then (CH3)3CNH2 at 100 Pa for 10 s, each followed by 5 s in vacuum.", "method": {"slab": "The slab was cut from the crystal at rev-vdW-DF2's lattice (a = 4.244, c = 7.987 Å), and is 10.3 Å thick, with its lowest 67% of atoms held and Mo and N outermost. In rev-vdW-DF2 it had the lowest surface energy of 12 endings with the film's own formula, of 8 low-index faces that aren't polar, each in its smallest cell.", "dft": "Plane-wave PAW DFT in our DFT code. Each adsorbed fragment and each step was calculated alone on a slab about 11 to 14 Å wide. Learned potentials proposed poses and paths, and rev-vdW-DF2 gave the structures and the adsorbates' harmonic vibrations. r²SCAN+rVV10, optB88-vdW and RPBE are single points on those. optB88-vdW is close kin to rev-vdW-DF2, so their agreement shows little. RPBE has no dispersion, and can leave a molecule unbound on those structures, which acts as a false barrier to its landing, so its kinetics means little for bulky precursors.", "network": "The steps were listed by rule: the loss of each ligand, the scissions of small fragments, chosen transfers of H and of ligands, and the ways to volatile products. A step outside that list may be faster. A metal complex or silane that any of our cycles doses is taken only in the pose in which it lands, even where a step makes it on the face. Some have a form that is lower by 0.2 to about 2 eV, so such a step can be far too slow. A larger ligand breaks down only by the one or two routes that a rough search with the learned potential PET-MAD found easiest, and takes H in one order. That choice matters: for one Ru precursor, adding other cycles' carbon fragments cut the growth 7 to 600 times, and the precursor's own deposition thousands of times. On a nitride the metal can also take one NH3, or a fragment of it, which may have fewer H as ligands leave. It keeps that while its other ligands leave in one assumed order. The metal and its N then join a nitride as at a kink, bare or with one adsorbed O, or in the further run with one halogen, and nitrides can grow in every run. No N bridges two adsorbed metal atoms, and the slab's own N can be bonded to, but leaves only by way of the solid. An amine or a hydrazine gives the metal N only by breaking on the face. For crowding, species with only N, H and the metal count as a co-reactant's, whichever reactant brought their N.", "rates": "Harmonic transition-state theory, on the adsorbates' own modes less a saddle's lowest, with those under 50 cm⁻¹ raised to that, and ideal gases with their full entropy. There's no tunnelling, and equivalent paths count once. Diffusion and a molecule's landing in its adsorbed state are assumed to have no barrier. An atom joins or leaves a solid, with no barrier, as a bare adatom. On a flat face a lone one usually lies well above the solid, so the last ligand may leave more easily at a real step or island. A metal atom can also do so with one of the face's O, as at a kink, and in a further run with one halogen. Either can give etching, which may or may not be real. Where DFT's layers of a compound film's own elements, or of Al or Zn, gather into islands, atoms also pass straight between those and the solids, which can speed etching as well as growth, though a step's values are a lone adatom's. Other atoms first have to leave theirs.", "simulation": "Our own mean-field rate equations, with 15 sites a nm² and nothing fitted to measurements, ran from the clean face for up to 100 cycles. Residues can go on building up for thousands, so even a growth that isn't marked as still changing may later fall, or stop. By-products never return, one with a metal, Si or B but no C or H leaves no faster than its vapour pressure in that functional allows (where it isn't also a reactant, and the calculated solids and 100 Pa of O2 can make it up; RPBE's is often many powers of ten above the others', and can give false etching), and the face keeps its structure. In a cycle, residues stay on top and block the face, and a solid that their chemical potentials favour is only noted. The precursor was also run by itself, on the steps that all its cycles on this face share, and once more with its metal's carbides, nitrides, oxides and phosphides free to grow and one atomic layer of the film within reach. Any carbon of its own can also become graphite, with no barrier, in a third such run, and in no other. In those three its own O, and its N except on a nitride, are crowded as its other fragments are. No other solid has a surface of its own, so the model can miss the growth of an oxide that ends a real window. The cycles ended sooner only where they repeated exactly, or were very slow to integrate. Any others are marked as still changing if their deposit varied by over 5% plus 0.005 atoms a nm² in the last 30, unless they swing. A swing's mean can depend on the time steps. The metal and each calculated compound of the film's two elements can grow, with no barrier to nucleation or to mixing, though a bare metal atom reaches a compound only through its pure solid, and one atomic layer of the earlier film can react in each cycle, or in the whole of a reactant's run by itself. Many windows rest on that depth. Bare foreign adatoms that are under 1e-20 a site name no solid, unless the face also holds islands of them, or bare carbon chains.", "crowding": "A fragment's binding weakens as in DFT's layers of it, or of one with the same two or more atoms other than H, and steeply beyond the densest, which a small cell can make too sharp for a large ligand. Any other, and NH3, is raised by the layer's spreading pressure times its van der Waals footprint, and if it's volatile by at most its binding. Any attraction in DFT's layers is left out, unless single atoms gather into islands. A gas with a calculated vapour pressure counts as volatile above 1e-4 Pa, a sharp switch that can itself start or stop the growth. Only this cycle's own layers lend their curves, so another cycle on this face may crowd the same fragment differently. A molecule that may lie on top of the layer takes almost no room, so one that evaporates slowly can pile up past a layer. A metal complex's saddle is raised as its reactants are, and any other by the mean of its two sides. There are no hydrogen bonds between unlike species, so NH3 and H2O are hindered too much. In 5678 of our rev-vdW-DF2 calculations of a fragment or a saddle in a layer of another, made after this rule was chosen, the mean rise was 0.52 eV, and 0.80 eV by this rule, whose mean error was 0.50 eV (77% of the rises' mean size). 40% of those layers were of O, CO, Cl or F, and 75% on pure metals. A full layer can jam, since a step's products need their whole size in it, which can give a false lack of growth. Growth can be very sensitive to those sizes: making one residue 7% smaller cut one cycle's a hundredfold, and giving fragments that differ only in H their own sizes, in place of one, moved some onsets by over 200 K, in several functionals alike. The model also assumes that H crowds only H, that bare metal atoms crowd only each other, that a co-reactant's own O, N, halogen, Si, B, Al or Zn species crowd only each other (but for O beside a halide or oxide precursor), and that all the rest crowd each other. In DFT's layers those groups do crowd each other. The assumption stands in for a real layer's defects and for reactions on top of it, so the groups' amounts can add up to more than a real face holds. One further run has a single group. Where a layer was calculated in two cells, and its lone fragment binds more strongly in the wider one than in the narrower, that gain is left out, as is any smaller repulsion."}, "checks_against_measurements": ["This model missed our pass mark against published processes (70% of each outcome right, and temperatures within 50 K, better than guessing their median and 75% in order). So did an earlier version, whose cases guided its changes. It ran at its own doses, on flat faces, and is fitted to no case, but wasn't built blind to any. Growth counted, self-limited or not, at any temperature that the paper tried, unless one foreign solid stayed favoured. The figures are rev-vdW-DF2's. Its new cases are too few for a pass. Of 6 processes that grew the metal, it grew it in 3, but all of those are just old cases with one more dose. In 6 that grew an oxide or a nitride, it grew no metal, but nothing else either. For 7 precursors, its temperatures of decomposition were a mean 219 K from the published ones (42% of the absolute temperature; +162 K with its sign), or 120 K (23%; +40 K) if their carbon can become graphite, against 85 K for guessing their median. Many of the published ones are only upper bounds, and one is disputed. On the old cases, which are no test of the changes, it grew the metal in 19 of the 24 that did (RPBE in 4, and rev-vdW-DF2 in 2 if every adsorbate crowds every other), and wrongly in 3 of the 11 that didn't. It was off by 78 K (16%; +58 K) in 18 lowest reported temperatures of growth, against 47 K for guessing, and by 267 K (50%; +255 K) in 8 of decomposition, or 126 K (24%; +37 K) with graphite, against 86 K. Temperatures outside 50 to 650 °C count as those ends, and without graphite 9 of the 15 precursors didn't decompose below 650 °C. Most of the processes that grew the metal burn the ligands of Ru, Rh or Ir, and none confirms the model's growth from a chloride, or of a silicide or an aluminide.", "The model also missed our pass mark on published processes for Co, Cu, Ni, Pt, W and four nitrides, with no silicide or aluminide among them. They were listed beforehand, but the model was then changed after runs on closely related cycles, and a few weren't calculated. In rev-vdW-DF2 it grew the metal in 13 of 15 that did (7 if every adsorbate crowds every other, and 4 in RPBE), though two of those were only a Cu precursor's own decomposition. The count stayed at 13 until more of nitrogen's steps were added, which made it 14, but that came after these results had been seen, so the gain is no test. It grew the metal in just 2 of 12 more that had been set aside as poorer tests. It grew a conducting nitride in 2 of 10 that did, and only from 450 °C. Of 28 that gave an oxide, another nitride or nothing, it wrongly grew the conductor in 11 (4 with that crowding), and nothing in 14. With O₂ or O₃ as the only co-reactant, all 12 processes of Co, Cu, Ni and W really gave oxides, but it gave the metal in 7. It was off by a mean 122 K (23% of the absolute temperature; +89 K with its sign) in 11 lowest reported temperatures of growth, most of all on the nitrides, against 79 K for guessing their median. In 11 temperatures of decomposition, many only bounds and none on Cu or Ni, it was off by 264 K (51%; +264 K), or 135 K (26%; +84 K) with graphite, against 66 K. Those figures count as 650 °C the 2 that didn't grow below that, and the 7 that didn't decompose (1 with graphite).", "Against the tabulated enthalpies of 26 whole reactions of 12 precursors (halides, carbonyls and RuO₄), for each molecule of precursor, the mean absolute error was 1.57 eV (47% of the mean size) in rev-vdW-DF2, 1.59 (47%) in r²SCAN+rVV10, 1.94 (57%) in optB88-vdW and 1.76 (52%) in RPBE. Every one was too far uphill in every method, so the methods' spread doesn't show this error. VASP repeated three of them in all but RPBE, and was a further 0.05 to 0.36 eV uphill (2% to 13% of the error). In rev-vdW-DF2, 93 differences between them of over 0.3 eV (5.1 on average) were 15% off, and 95% had the right sign. So rev-vdW-DF2 missed our pass mark (0.5 eV and 15%). For 3 that burn two precursors' ligands, the mean absolute error was 5.53 eV (8.9% of the mean size) in rev-vdW-DF2, 4.46 (7.1%) in r²SCAN+rVV10, 5.67 (9.1%) in optB88-vdW and 4.88 (7.8%) in RPBE. So rev-vdW-DF2 missed our pass mark (the same).", "Against 15 barriers of small molecules on Ru, Rh, Ir and NiAl, derived from measurements (three are those of functionals that match molecular beams, one of them RPBE), the mean absolute error was 0.41 eV (46% of the mean size) in rev-vdW-DF2, 0.50 (55%) in r²SCAN+rVV10, 0.35 (39%) in optB88-vdW and 0.16 (18%) in RPBE. On average rev-vdW-DF2 put the 7 from the gas 0.56 eV (77%) too low, the 5 splittings on the surface 0.29 eV (31%) too low and the 3 recombinations 0.28 eV (22%) too high. In rev-vdW-DF2, 29 differences between them of over 0.2 eV (0.87 on average) were 58% off, and 86% had the right sign. So rev-vdW-DF2 missed our pass mark (0.2 eV and 25%, with differences under 50% off and 85% right in sign). RPBE met it. Trends between faces are barely tested. No measured case had a halogen, a precursor or a large ligand, or was on Mo or a silicide.", "Against 9 binding energies of H, O and small molecules on Ru, Rh and Ir, derived from measurements, the mean absolute error was 0.33 eV (29% of the mean size) in rev-vdW-DF2, 0.49 (43%) in r²SCAN+rVV10, 0.33 (29%) in optB88-vdW and 0.29 (25%) in RPBE. In rev-vdW-DF2, all of them were too strong. RPBE's error is mostly that of NH₃ and two alkanes, which it binds too weakly or not at all. In rev-vdW-DF2, 7 differences between them of over 0.2 eV (0.61 on average) were 25% off, and 100% had the right sign. So rev-vdW-DF2 missed our pass mark (0.2 eV and 25%, with differences under 50% off and 85% right in sign). Trends between faces are barely tested. No measured case had a halogen, a precursor or a large ligand, or was on Mo or a compound."], "this_network": {"fragments": 108, "steps": {"with a saddle": 161, "with no saddle on their lowest proposed path": 7, "with an estimated top": 24, "dropped, since a fragment of theirs falls apart by itself": 2, "left out for want of a value": 9}, "layers": 13, "left_out_such_as": ["Mo(NH2)I4* + H* → Mo(NH2)I3* + HI*", "Mo(NH)I4* → Mo(HI)NI3*", "Mo(NH)I4* → MoI4* + NH*", "Mo(NH)I4* + H* → Mo(NH)I3* + HI*", "Mo(NH2)I3* → Mo(HI)(NH)I2*", "Mo(NH2)I3* + H* → Mo(NH2)I2* + HI*"]}, "how_steps_are_given": "Each functional's list is the reaction energy and the barrier (electronic, in eV), and log10 of the rate constant per second at 200, 300 and 400 °C. All are for the bare face, and count from reactants that lie apart, so crowding changes them. A rate is the constant times each reactant's coverage, and a landing's is for one site at its dose's pressure. The bonds and the prefactor are rev-vdW-DF2's, and the prefactor goes with the electronic barrier at 300 °C. The lists of fastest steps rank only scissions, chosen transfers and desorption, and not additions or most other reverse steps, which may be faster.", "cycle": {"simulation": "rev-vdW-DF2's at 275 °C", "outcome": "unlimited growth, off the film's composition", "its last cycle's balance for each Mo atom, to two figures, without traces but with side reactions, which an endless supply of gas can make huge": "MoI4(g) → Mo(s) + 2 I2(g)", "doubt": "For its gases to leave at 275 °C, the model's crowding has to weaken their binding: I2's by at least 3.6 eV. On a real face they may stay, or react in another way.", "route": "One closed route along that cycle's net flows, for one unit of Mo. Others run beside it, so its net reaction needn't be the balance. On balance this route takes up no (CH3)3CNH2.", "net": {"reaction": "MoI4(g) → Mo(s) + 2 I2(g)", "electronic energy, and free energy at 200, 300 and 400 °C with each gas at 1 bar, in eV": {"rev-vdW-DF2": [0.98, 0.48, 0.39, 0.29], "r²SCAN+rVV10": [1.55, 1.05, 0.96, 0.86], "optB88-vdW": [1.18, 0.69, 0.59, 0.5], "RPBE": [1.28, 0.78, 0.69, 0.6]}, "agreement": "The functionals agree on the sign at 300 °C, where they differ by up to 0.57 eV, or 87% of its mean size.", "by_other_methods": {"about": "Enthalpy at 298 K, partly from measurement. The gases and the solid's free atoms are in each method, in Gaussians, with rev-vdW-DF2's vibrations. The atoms condense by their elements' measured enthalpies of sublimation (CRC Handbook, 2000), and a compound forms from its elements in rev-vdW-DF2. It has no spin–orbit coupling, whose lowering of a heavy atom would put deposition further downhill. No rate or simulation uses it. Against the tabulated enthalpies of 12 reductions of gaseous halides and oxides by H₂, the mean absolute error was 0.46 eV (20% of the mean size) in ωB97M-V, 0.55 (23%) in ωB97M(2) and 0.35 (15%) in CCSD(T). So ωB97M-V missed our pass mark (0.5 eV and 15%). On the 26 reactions by which the slabs' methods were checked, the mean absolute error was 0.72 eV (21% of the mean size) in ωB97M-V, 0.85 (25%) in ωB97M(2) and 0.32 (9.4%) in CCSD(T). On the 3 that burn ligands, the mean absolute error was 1.68 eV (2.7% of the mean size) in ωB97M-V, 1.68 (2.7%) in ωB97M(2) and 0.32 (2.1%) in CCSD(T) (on the 1 that gave a value). No scored case had Rh or Ir.", "enthalpy_at_25_°C_eV": {"CCSD(T)": 0.47, "ωB97M-V": 0.02, "ωB97M(2)": 0.75}}}, "doses": [{"dose": "MoI4", "sum": "MoI4(g) → Mo(s) + 2 I2(g)", "steps": [{"step": "MoI4(g) → MoI2* + 2 I*", "note": "No minimum was found for MoI4*, whose pieces stand for it.", "rev-vdW-DF2": [-7.53, 0.0, 3.5, 3.5, 3.4], "r²SCAN+rVV10": [-7.86, 0.0, 3.5, 3.5, 3.4], "optB88-vdW": [-7.4, 0.0, 3.5, 3.5, 3.4], "RPBE": [-4.87, 0.0, 3.5, 3.5, 3.4]}, {"step": "MoI2* + I* → MoI3*", "rev-vdW-DF2": [0.95, 1.39, -2.4, 0.2, 2.0], "r²SCAN+rVV10": [0.99, 1.19, -0.3, 1.9, 3.5], "optB88-vdW": [0.93, 1.25, -0.9, 1.4, 3.0], "RPBE": [0.99, 1.12, 0.4, 2.5, 4.0], "bonds_at_the_saddle": "Mo–I 2.79 Å", "log10_prefactor": 12.4}, {"step": "2 I* → I2(g)", "times": "2", "note": "No minimum was found for I2*, whose pieces stand for it.", "rev-vdW-DF2": [5.41, 5.41, -41.5, -31.6, -24.7], "r²SCAN+rVV10": [5.85, 5.85, -46.2, -35.5, -28.0], "optB88-vdW": [5.37, 5.37, -41.1, -31.3, -24.4], "RPBE": [4.12, 4.12, -27.8, -20.3, -15.1], "log10_prefactor": 15.9}, {"step": "MoNI3* → MoNI2* + I*", "rev-vdW-DF2": [-0.45, 0.04, 11.9, 12.0, 12.0], "r²SCAN+rVV10": [-0.48, 0.04, 11.9, 12.0, 12.0], "optB88-vdW": [-0.4, 0.04, 11.9, 12.0, 12.0], "RPBE": [-0.42, 0.05, 11.7, 11.9, 11.9], "bonds_at_the_saddle": "Mo–I 3.31 Å", "log10_prefactor": 12.3}, {"step": "MoNI2* → MoNI* + I*", "rev-vdW-DF2": [-0.56, 0.01, 12.2, 12.2, 12.2], "r²SCAN+rVV10": [-0.55, 0.02, 12.1, 12.1, 12.1], "optB88-vdW": [-0.53, 0.01, 12.1, 12.1, 12.2], "RPBE": [-0.76, 0.03, 11.9, 12.0, 12.0], "bonds_at_the_saddle": "Mo–I 3.30 Å", "log10_prefactor": 12.3}, {"step": "MoNI* → MoN* + I*", "rev-vdW-DF2": [0.11, 0.22, 10.1, 10.5, 10.8], "r²SCAN+rVV10": [0.21, 0.27, 9.5, 10.0, 10.4], "optB88-vdW": [0.13, 0.23, 10.0, 10.4, 10.7], "RPBE": [0.45, 0.45, 8.3, 9.2, 9.9], "bonds_at_the_saddle": "Mo–I 3.54 Å", "log10_prefactor": 12.4}, {"step": "MoN* → MoN(s), as at a kink, with no saddle by assumption", "reaction_energy_eV": {"rev-vdW-DF2": -1.64, "r²SCAN+rVV10": -1.71, "optB88-vdW": -1.57, "RPBE": -1.44}}, {"step": "MoN(s) → Mo(s) + N*", "reaction_energy_eV": {"rev-vdW-DF2": -0.16, "r²SCAN+rVV10": -0.14, "optB88-vdW": -0.13, "RPBE": -0.36}}, {"step": "MoI3* + N* → MoNI3*", "note": "Its top isn't a converged saddle, but is held where a learned potential's was.", "rev-vdW-DF2": [-0.56, 0.52, 6.7, 7.7, 8.3], "r²SCAN+rVV10": [-0.62, 0.47, 7.2, 8.1, 8.7], "optB88-vdW": [-0.58, 0.51, 6.8, 7.7, 8.4], "RPBE": [-0.56, 0.56, 6.3, 7.4, 8.1], "log10_prefactor": 12.2}]}]}, "competing_reactions": {"fastest_steps_of_each_reactant_and_ligand": {"(CH3)3CNH2*": [{"step": "(CH3)3CNH2* → CH3C(CH2)(CH3)NH2* + H*", "rev-vdW-DF2": [-0.2, 0.65, 6.7, 7.6, 8.3], "r²SCAN+rVV10": [-0.24, 0.68, 6.3, 7.3, 8.0], "optB88-vdW": [-0.12, 0.73, 5.8, 6.9, 7.7], "RPBE": [0.09, 0.89, 4.0, 5.5, 6.5], "bonds_at_the_saddle": "C–H 1.53 Å", "log10_prefactor": 13.3}, {"step": "(CH3)3CNH2* → (CH3)3CNH2(g)", "rev-vdW-DF2": [1.59, 1.59, 1.1, 3.9, 5.8], "r²SCAN+rVV10": [1.75, 1.75, -0.5, 2.5, 4.7], "optB88-vdW": [1.67, 1.67, 0.2, 3.2, 5.2], "RPBE": [0.46, 0.46, 13.0, 13.1, 13.1], "log10_prefactor": 17.9}, {"step": "(CH3)3CNH2* → CH3C(CH3)CH3* + NH2*", "rev-vdW-DF2": [-0.3, 1.31, 0.9, 3.0, 4.5], "r²SCAN+rVV10": [-0.43, 1.38, 0.1, 2.4, 4.0], "optB88-vdW": [-0.32, 1.3, 1.0, 3.1, 4.6], "RPBE": [0.04, 1.45, -0.7, 1.7, 3.4], "bonds_at_the_saddle": "C–N 2.39 Å", "log10_prefactor": 14.5}]}, "the_precursor_alone": {"about": "One dose and purge of the precursor on the clean face at 400 °C, in rev-vdW-DF2's simulation.", "gases_given_off_less_taken_up_per_nm2": {"I2(g)": 22, "MoI4(g)": -12, "I(g)": 0.21, "MoI3(g)": 0.048}, "left_on_each_nm2": {"I*": 5.6, "N*": 5.0}, "doubt": "For its gases to leave at 400 °C, the model's crowding has to weaken their binding: I2's by at least 3.2 eV and I's by at least 1.8 eV. On a real face they may stay, or react in another way.", "one_of_its_routes": "MoI4(g) → Mo(s) + 2 I2(g)", "steps": [{"step": "MoI4(g) → MoI2* + 2 I*", "values": "as above"}, {"step": "MoI2* → MoI* + I*", "rev-vdW-DF2": [-0.14, 0.07, 11.7, 11.9, 12.0], "r²SCAN+rVV10": [-0.05, 0.11, 11.3, 11.5, 11.6], "optB88-vdW": [-0.09, 0.1, 11.4, 11.6, 11.7], "RPBE": [0.07, 0.22, 10.1, 10.5, 10.8], "bonds_at_the_saddle": "Mo–I 3.19 Å", "log10_prefactor": 12.5}, {"step": "MoI* → Mo* + I*", "rev-vdW-DF2": [-0.14, 0.15, 11.0, 11.3, 11.5], "r²SCAN+rVV10": [0.02, 0.17, 10.8, 11.1, 11.3], "optB88-vdW": [-0.1, 0.14, 11.1, 11.4, 11.5], "RPBE": [-0.03, 0.1, 11.5, 11.7, 11.8], "bonds_at_the_saddle": "Mo–I 3.20 Å", "log10_prefactor": 12.6}, {"step": "2 I* → I2(g)", "times": "2", "values": "as above"}, {"step": "Mo* → Mo(s)", "reaction_energy_eV": {"rev-vdW-DF2": -2.04, "r²SCAN+rVV10": -2.27, "optB88-vdW": -1.96, "RPBE": -2.14}}]}, "by_thermodynamics": {"about": "Each reactant's most favourable overall reaction by itself or with the film, whatever its rate, among the calculated solids and this network's gases, by rev-vdW-DF2's free energy at 300 °C.", "MoI4": {"reaction": "Mo2N(s) + MoI4(g) → 2 MoI2(s) + MoN(s)", "electronic energy, and free energy at 200, 300 and 400 °C with each gas at 1 bar, in eV": {"rev-vdW-DF2": [-2.75, -1.49, -1.24, -0.99], "r²SCAN+rVV10": [-2.75, -1.49, -1.24, -1.0], "optB88-vdW": [-2.88, -1.62, -1.37, -1.12], "RPBE": [-1.06, 0.2, 0.45, 0.7]}, "agreement": "The functionals disagree on the sign at 300 °C, where they differ by up to 1.82 eV, or 169% of its mean size."}, "(CH3)3CNH2": {"reaction": "9 Mo2N(s) + (CH3)3CNH2(g) → 4 Mo2C(s) + 10 MoN(s) + 11/2 H2(g)", "electronic energy, and free energy at 200, 300 and 400 °C with each gas at 1 bar, in eV": {"rev-vdW-DF2": [-1.06, -4.14, -4.53, -4.91], "r²SCAN+rVV10": [-0.79, -3.88, -4.26, -4.65], "optB88-vdW": [-1.09, -4.17, -4.56, -4.95], "RPBE": [0.55, -2.53, -2.92, -3.31]}, "agreement": "The functionals agree on the sign at 300 °C, where they differ by up to 1.64 eV, or 40% of its mean size."}}, "decomposition_in_the_gas": {"method": "Single points in Gaussian bases in our DFT code, on PBE0-D3(BJ) structures, for the single steps that a search with the learned potential OrbMol-v2 found likeliest. Saddles have transition-state theory's rates, and bonds that break without one a ceiling, from rejoining at every collision. The rates are for 10 Pa of the vapour in 100 Pa of N2, and are forward ones alone, so less is lost where the products rejoin. Surfaces, chains and routes of several steps aren't counted, and can be far faster. Against 5 measured rates of silanes' and aluminium alkyls' eliminations at high pressure, the rates were off by a mean factor of 18.1 in ωB97M-V, 19.8 in PBE0-D3(BJ) and 86.0 in r²SCAN-D4. As free-energy barriers, in ωB97M-V, 8 differences between them of over 0.2 eV (0.68 on average) were 29% off, and 100% had the right sign. So ωB97M-V missed our pass mark (tenfold, with differences under 50% off and 85% right in sign). No transition metal's rate was checked, nor the slowing at low pressure. These rates aren't in the simulation.", "MoI4": {"fastest_at_400_°C": "MoI4 → MoI3 + I", "doubts": ["Some of these results are doubtful; see the notes after them."], "log10 of a ceiling on the calculated channels' forward rate per second at 200, 300 and 400 °C": {"ωB97M-V": [-5.8, -2.7, -0.6], "PBE0-D3(BJ)": [-8.7, -5.0, -2.5], "r²SCAN-D4": [-10.2, -6.2, -3.5], "ωB97M(2)": [-9.8, -5.8, -3.2], "CCSD(T)": [-8.4, -4.8, -2.3]}, "notes_on_the_results": {"doubts": ["ωB97M-V's energy of MoI4 → MoI3 + I is 27 kJ/mol below CCSD(T)'s 251 (both electronic), so the main value is unsure."]}}, "(CH3)3CNH2": {"fastest_at_400_°C": "(CH3)3CNH2 → CH3C(CH3)NH2 + CH3", "log10 of a ceiling on the calculated channels' forward rate per second at 200, 300 and 400 °C": {"ωB97M-V": [-17.9, -11.6, -7.0], "PBE0-D3(BJ)": [-16.1, -9.9, -5.6], "r²SCAN-D4": [-13.8, -7.9, -3.9], "ωB97M(2)": [-18.6, -12.3, -7.6], "CCSD(T)": [-18.3, -11.8, -7.1]}}}}, "simulated_growth": {"about": "Simulated every 25 °C. Growth is the metal's atoms a nm² in the last cycle, and counts from 0.15. It's unlimited, as in chemical vapour deposition, if it's over 30 or if a dose of the precursor by itself still deposits over a quarter as much after 200 to 1,900 s of it, on the shared steps, which lack any traps or routes that this cycle's add. That deposit may then still be changing, by tenfold or more. What one reactant deposits otherwise is named at about that share, and etching is a net loss of the metal. Such rates assume an endless supply of gas. Self-limited growth needn't be saturated, since the cycle may clear the residues that stop a reactant by itself. A window is where growth is self-limited, the metal's share of the deposit is within 9 at.% of the film's, the precursor doesn't go on depositing with its residues, and no foreign solid is named. One is named only if it's favoured at the end of every dose (in unlimited growth, of the precursor's), among the elements and the incomplete set of compounds, nearly all binary, that were calculated. The face also has to hold over one atom a nm² of each of its foreign elements, even if only in whole ligands, so a solid may be favoured within a window too. Of several, the one that gains most for each of its atoms is named, though another may be more stable. All four functionals put every checked deposition from a halide, a carbonyl or RuO4 too far uphill, by about half of its enthalpy's mean size, so a lack of growth, or etching, may be false even where they agree.", "doubt": "On a nitride the model has only some of the states through which a real cycle may run, and the metal has to lose its halogens and organic ligands before it joins the film. That can decide the outcome, so a lack of growth may be false. In rev-vdW-DF2 a deposit of another composition grows at 275 to 650 °C, which doesn't count as the film. At 275 °C the solids gain 0 N for each Mo. Any metal from the precursor by itself grows at this compound face's rates, though it would soon cover the face, so such growth may be false. MoI3 leaves as fast as its vapour pressure in the model allows at 400 to 450 °C in rev-vdW-DF2; 425 to 575 °C in r²SCAN+rVV10; 425 to 500 °C in optB88-vdW. That rate is an upper bound, and the pressure can be several powers of ten off, so any etching, onset or end of growth there is unsure. In rev-vdW-DF2 MoI4's dose is over 10,000 times its vapour pressure at 50 to 75 °C, so it would probably just condense there. The model doesn't let it, so any growth there may be false.", "rev-vdW-DF2": {"outcomes": {"50 °C": "no growth of Mo2N, with solid MoI2 favoured", "75 to 250 °C": "no growth of Mo2N", "275 to 400 °C": "unlimited growth, off the film's composition", "425 to 650 °C": "unlimited growth, off the film's composition, with solid C favoured"}, "°C": [100, 150, 200, 250, 300, 350, 400], "Mo in a cycle": [0, 0, 0.0082, 0.11, 0.43, 2.0, 11], "N in a cycle": [0, 0, 0, 0, 0, 0, 0], "Mo from the precursor alone": [0, 0, 0, 0.02, 0.23, 1.9, 11], "still_changing_in_the_last_cycle": "275 to 325 and 475 to 650 °C", "at_250_°C_where_the_cycles_give_no_growth": {"left_on_each_nm2": {"N*": 5.6, "I*": 5.6}, "most_limiting_step": "2 I* → I2(g), in the dose and purge of MoI4. Its barrier on the bare face is 5.41 eV. Made ten times faster both ways, it raises the growth a few cycles later from 0.11 to 0.48, the most of 5 tried that pile up no residue. Over the last 20 of 200 more cycles the mean growth is 0.21 with that haste, and 0.089 without."}}, "r²SCAN+rVV10": {"°C": [100, 150, 200, 250, 300, 350, 400], "Mo in a cycle": [0, 0, 0, 0, 0.019, 0.15, 0.51], "N in a cycle": [0, 0, 0, 0, 0, 0, 0], "Mo from the precursor alone": [0, 0, 0, 0, 0, 0.022, 0.18], "still_changing_in_the_last_cycle": "375 to 400 and 450 to 650 °C", "at_325_°C_where_the_cycles_give_no_growth": {"left_on_each_nm2": {"N*": 5.6, "I*": 5.6}, "most_limiting_step": "2 I* → I2(g), in the dose and purge of MoI4. Its barrier on the bare face is 5.85 eV. Made ten times faster both ways, it raises the growth a few cycles later from 0.058 to 0.27, the most of 6 tried that pile up no residue. Over the last 20 of 200 more cycles the mean growth is 0.16 with that haste, and 0.053 without."}}, "optB88-vdW": {"outcomes": {"50 to 125 °C": "no growth of Mo2N, with solid MoI2 favoured", "150 to 250 °C": "no growth of Mo2N", "275 °C": "self-limited growth, off the film's composition", "300 to 400 °C": "unlimited growth, off the film's composition", "425 to 650 °C": "unlimited growth, off the film's composition, with solid C favoured"}, "°C": [100, 150, 200, 250, 300, 350, 400], "Mo in a cycle": [0, 0, 0, 0.057, 0.33, 1.2, 6.8], "N in a cycle": [0, 0, 0, 0, 0, 0, 0], "Mo from the precursor alone": [0, 0, 0, 0.011, 0.14, 1.1, 6.9], "still_changing_in_the_last_cycle": "300 to 325 and 475 to 650 °C", "at_250_°C_where_the_cycles_give_no_growth": {"left_on_each_nm2": {"N*": 5.6, "I*": 5.6}, "most_limiting_step": "2 I* → I2(g), in the dose and purge of MoI4. Its barrier on the bare face is 5.37 eV. Made ten times faster both ways, it raises the growth a few cycles later from 0.057 to 0.26, the most of 5 tried that pile up no residue. Over the last 20 of 200 more cycles the mean growth is 0.17 with that haste, and 0.053 without."}}, "RPBE": {"outcomes": {"50 to 275 °C": "no growth of Mo2N", "300 to 525 °C": "unlimited growth, off the film's composition", "550 to 650 °C": "unlimited growth, off the film's composition, with solid C favoured"}, "°C": [100, 150, 200, 250, 300, 350, 400], "Mo in a cycle": [0, 0, 0, 0.025, 0.23, 1.8, 15], "N in a cycle": [0, 0, 0, 0, 0, 0, 0], "Mo from the precursor alone": [0, 0, 0, 0, 0.12, 1.8, 15], "still_changing_in_the_last_cycle": "300 to 325 and 550 to 600 °C", "at_275_°C_where_the_cycles_give_no_growth": {"left_on_each_nm2": {"N*": 5.7, "I*": 5.6}, "most_limiting_step": "2 I* → I2(g), in the dose and purge of MoI4. Its barrier on the bare face is 4.12 eV. Made ten times faster both ways, it raises the growth a few cycles later from 0.086 to 0.77, the most of 11 tried that pile up no residue. Over the last 20 of 200 more cycles the mean growth is 0.41 with that haste, and 0.068 without."}}, "rev-vdW-DF2, if every adsorbate crowds every other": {"50 to 275 °C": "no growth of Mo2N", "300 to 475 °C": "unlimited growth, off the film's composition", "500 to 650 °C": "unlimited growth, off the film's composition, with solid C favoured"}, "rev-vdW-DF2, if a metal atom can join or leave the film with one halogen, as at a kink": {"50 to 100 °C": "no growth of Mo2N, with solid MoI2 favoured", "125 to 250 °C": "no growth of Mo2N", "275 to 400 °C": "unlimited growth, off the film's composition", "425 to 650 °C": "unlimited growth, off the film's composition, with solid C favoured"}}, "one_simulated_cycle": {"about": "Cycle 100 of rev-vdW-DF2's simulation at 275 °C, on each nm². Only the largest amounts are given.", "doses": [{"dose": "MoI4", "gases_given_off_less_taken_up": {"I2(g)": 0.53, "MoI4(g)": -0.26}, "left_after_its_purge": {"N*": 5.6, "I*": 5.6}, "change_in_solids": {"Mo(s)": 0.26}}, {"dose": "(CH3)3CNH2", "gases_given_off_less_taken_up": {}, "left_after_its_purge": {"N*": 5.6, "I*": 5.6}, "change_in_solids": {}}]}, "simulated_window_up_to_400_°C": {"rev-vdW-DF2": "none", "r²SCAN+rVV10": "none", "optB88-vdW": "none", "RPBE": "none", "agreement": "No functional has one.", "rev-vdW-DF2, if every adsorbate crowds every other": "none", "rev-vdW-DF2, if the steps whose tops weren't found have no barrier": "none", "rev-vdW-DF2, if a metal atom can join or leave the film with one halogen, as at a kink": "none", "self-limited growth, without the window's other conditions": {"rev-vdW-DF2": "none", "r²SCAN+rVV10": "350 to 375 °C", "optB88-vdW": "275 °C", "RPBE": "none"}}}